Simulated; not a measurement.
{"formula": "Ni4PtCu", "space_group": "Cmmm", "property": "plasma frequency and Fermi velocity", "method": {"name": "r²SCAN", "program": "The DFT code and BoltzTraP2 26.3.1", "known_error": "In our tests on 28 metals, its plasma frequencies missed the measured ones by 13% in the median and were mostly too high, most of all in the magnets Fe and FeSn, at 1.7 and 2.6 times the measured."}, "notes": ["BoltzTraP2 interpolated the bands from 3254 irreducible k-points. The sums over the Fermi surface are at 300 K, without spin–orbit coupling. The plasma frequency is Drude's, unscreened. All electrons are taken to have one mean free path λ, which isn't calculated. Correlations that make electrons heavier are left out.", "These are the figures of the magnetic order that is given, and can change much with that order.", "The remaining notes are on the crystal's structure and ground state.", "r²SCAN can give a metal moments that are too large, or that the real one lacks, and can choose the wrong order."], "values": {"plasma_frequency_eV": 5.43, "rms_fermi_velocity_1e5_m_per_s": 3.13, "resistivity_times_mean_free_path_1e-16_ohm_m2": 7.69, "lowest_plasma_frequency_eV": 5.16, "highest_plasma_frequency_eV": 5.57, "resistivity_times_mean_free_path_along_best_axis_1e-16_ohm_m2": 7.43, "resistivity_times_mean_free_path_along_worst_axis_1e-16_ohm_m2": 8.09, "spin_polarisation_of_current_percent": 52}, "structure": {"cell": {"a": 3.602, "b": 10.775, "c": 3.58}, "sites": [["Ni", "4i", 0, 0.3274, 0], ["Ni", "4j", 0, 0.1734, 0.5], ["Pt", "2a", 0, 0, 0], ["Cu", "2c", 0.5, 0, 0.5]], "relaxed_in": "r²SCAN", "starting_structure": "a calculated one from the Alexandria database"}, "ground_state": {"method": "r²SCAN", "program": "dft", "energy_above_hull_meV_per_atom": 46, "magnetic_order": "ferromagnetic"}, "notes_on_the_results": {"notes": ["The plasma frequency is 5.57 eV along b, 5.54 along a and 5.16 along c, with a root mean square of 5.43.", "The resistivity times λ is 7.43 × 10⁻¹⁶ Ω m² along b, 7.58 along a and 8.09 along c, with a harmonic mean of 7.69.", "The mean plasma frequency is 4.73 eV for the majority spin and 2.67 eV for the minority spin, which add in squares. In these sums the two spins have 0.17 and 1.17 states per eV and atom, with root-mean-square velocities of 7.72 and 1.64 × 10⁵ m/s. With one relaxation time, the current's spin polarisation is 52%, in favour of the majority spin."]}, "run_times": {"this_property": ["r²SCAN single point with band energies, 13 runs (6 atoms, 1,344 k-points, spin-polarised): from 17 s to 24 s (both of those: bands at 542 k-points) on 16 vCPUs, summing to 4.7 min.", "BoltzTraP2, band interpolation and Boltzmann transport, 3 runs (6 atoms, 14 bands): from 22 s (170 irreducible k-points) to 33 s (1,156 irreducible k-points) on 4 vCPUs (AMD EPYC), summing to 79 s.", "BoltzTraP2, band interpolation and Boltzmann transport (6 atoms, 14 bands, 3,254 irreducible k-points): 75 s on 32 vCPUs (AMD EPYC).", "Together these used 2.0 vCPU-hours."]}}